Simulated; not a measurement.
{"formula": "Rb2ZnCl2F2", "space_group": "I4/mmm", "property": "orbital make-up of the electronic states", "method": {"name": "r²SCAN, with Löwdin's projections of the states", "program": "our DFT code", "known_error": "In our tests on 61 crystals, our DFT code and VASP agreed within 0.05 eV on a centre and 1 point on a share nine times in ten, but another choice of orbitals often changes a share by 10 to 60% of itself, and typically moves a centre by 0.1 eV, or by 0.3 for an early metal's d and 0.7 for a metal's p."}, "notes": ["Our DFT code projects the states on free atoms' orbitals, made orthogonal by Löwdin's method, and our own script averages over energy, so counts and shares are approximate.", "A shell's centre is the mean energy of the middle 80% of its filled states, over all its element's atoms, and its marks are the means around their 10% and 90% points. Its count includes its share of the bonds, so a formally empty shell has one too.", "What a shell has below the lowest energy that is counted, as in the 2s bands of N, O and F, is left out, so its count can be short.", "In our tests against measurement (in arXiv:1505.05245 and arXiv:2007.11150), r²SCAN put the d states of Zn and Cd 1.6 to 3.2 eV too high.", "Energies are from the valence-band top, and states are counted down to −12 eV, or −17 for Rb 4p and Zn 3d. A shell may have gaps between its marks, so its centre is a mean and needn't be a level. Weight in a distant band can pull a mark far out, and the centre too.", "The shares of the highest filled and the lowest empty state are means over any states that are degenerate with them. Those within 0.3 eV can differ, since a flatter band nearby can outweigh that state.", "These states are calculated without spin–orbit coupling, which would split Rb 4p.", "The remaining notes are on the crystal's structure and ground state.", "The gap of a halide in r²SCAN is typically 25 to 35% too narrow, by our tests."], "caution": "Some of these results are doubtful; see the notes after them.", "values": {"filled_shells": {"Rb 4p": {"electrons_per_atom": 6.0, "centre_eV": -7.76, "lower_mark_eV": -8.0, "upper_mark_eV": -7.6}, "Zn 3d": {"electrons_per_atom": 10.0, "centre_eV": -4.14, "lower_mark_eV": -4.6, "upper_mark_eV": -2.7}, "Cl 3p": {"electrons_per_atom": 5.7, "centre_eV": -0.82, "lower_mark_eV": -2.7, "upper_mark_eV": -0.3}, "F 2p": {"electrons_per_atom": 5.8, "centre_eV": -1.78, "lower_mark_eV": -3.8, "upper_mark_eV": -0.7}}, "shares_within_0.3_eV_of_the_valence_band_top_percent": {"Cl 3p": 67, "F 2p": 21, "Zn 3d": 10, "the rest": 2}, "shares_within_0.3_eV_of_the_conduction_band_bottom_percent": {"Cl 3p": 12, "F 2p": 1, "the rest": 87}, "shares_of_the_highest_filled_state_percent": {"Cl 3p": 59, "F 2p": 24, "Zn 3d": 15, "the rest": 1}, "shares_of_the_lowest_empty_state_percent": {"Cl 3p": 11, "the rest": 89}}, "structure": {"cell": {"a": 4.458, "c": 15.236}, "sites": [["Rb", "4e", 0, 0, 0.3767], ["Zn", "2a", 0, 0, 0], ["Cl", "4e", 0, 0, 0.1531], ["F", "4c", 0, 0.5, 0]], "relaxed_in": "r²SCAN", "starting_structure": "a calculated one from the Alexandria database"}, "ground_state": {"method": "r²SCAN", "program": "our DFT code", "energy_above_hull_meV_per_atom": 50, "magnetic_order": "none"}, "notes_on_the_results": {"notes": ["The highest energy at which Rb 4p holds most of the states is −7.56 eV, and the next band begins 2.80 eV above that.", "The rest of the states lies in shells that aren't named, such as most elements' outer s, or in no orbital, as between the atoms. At the conduction-band bottom it is so large that the named shells are a poor description. Most metals' empty p shells aren't projected on, so their neighbours' counts and shares take in part of that weight."]}, "run_times": {"this_property": ["Our DFT code, r²SCAN single point with density of states (7 atoms, 6×6×6 k-mesh, 13×13×13 k-mesh for the density of states): 6 s on 16 vCPUs (Intel Xeon)."]}}